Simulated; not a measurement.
{"material": "HfO2 with Gd on 6.25% of the cation sites, Ce on 3.12% of the cation sites and compensating vacancies on 1.56% of the O sites, stress-free", "wanted": "its permittivity, stiffness and piezoelectric constants", "series": ["Fluorite oxides with 2 Gd on cation sites, 1 Ce on cation sites and 1 anion vacancy, in a cell of 32 formula units, stress-free: the host changes", "HfO2 with 2 X on cation sites, 1 Ce on cation sites and 1 anion vacancy, in a cell of 32 formula units, stress-free: the element X changes", "HfO2 with 2 Gd on cation sites, 1 X on cation sites and 1 anion vacancy, in a cell of 32 formula units, stress-free: the element X changes", "HfO2 with 2n Gd on cation sites, n Ce on cation sites and n anion vacancies, in a cell of 32 formula units, stress-free: the number n changes"], "method": "Plane-wave PAW DFT in our DFT code, at 0 K, in a neutral periodic cell of 32 formula units, Hf29Gd2CeO63, with a smooth cutoff centred at 570 eV (510 in HSE06). Structures were searched with the learned potential PET-MAD, and relaxed on the forces of r²SCAN+rVV10. The cations are in one fixed quasi-random arrangement. Vacancies and guest anions are on the lowest sites that a search of each stress-free phase found. The search for the tetragonal phase leans against forms in which Hf and Zr lose their eighth bond, so such a form can lie lower. The cell's edges are relaxed and its angles held, but for the monoclinic one. The 4f shell of Gd is held in the core. Values in r²SCAN, PBEsol, LDA and HSE06 are each relaxed again in that functional, on its own lattice. Gaps are between the last filled and the first empty level on four k-points that include Γ, after a search for lower electronic states. Optical permittivities and Born charges are by perturbation theory, on k-points that our DFT code refines. The ions' harmonic response, the stiffness and the Berry phases are by finite differences on the k-point (¼, ¼, ¼), and in HSE06 on those four points.", "definitions": "Permittivities are relative and at fixed strain, stiffnesses are at fixed field, and piezoelectric constants are the proper ones. All are those of one domain, with no part from moving walls, hopping defects or a change of phase. Axes 1, 2 and 3 are x, y and z, which lie along or near each cell's a, b and c. In the polar phase a is the long axis, and c points along the polarisation as counted from the fluorite structure. The tetragonal phase has a cell like the fluorite's, and its fourfold axis is that of its largest shift, which is usually a. d33f is along c, with the plane across it clamped. A mean is a third of the trace. The effective polar frequency is that at which one vibration with all the Born charges' strength would give the ions' part of the permittivity. The shifts are means along axis 3, for a field or a strain along it, and linearity is tested only there. Coordinations are Hoppe's effective ones.", "known_errors": ["Mean errors of r²SCAN+rVV10 against measurements at room temperature, with marks that were set beforehand: monoclinic and polar fluorites' static permittivity, 17% on 4 values (mark 25%); bulk yttria-stabilised zirconia's static permittivity, 21% on 4 values (mark 20%) and 44% on 1 change with doping, which misses; doped tetragonal and cubic films' static permittivity, 41% on 6 values (mark 25%), which misses; yttria-stabilised zirconia's optical permittivity, 9% on 1 value (mark 10%).", "For HfO2 and its alloys alone, the sizes were off by these amounts: static permittivity −31 to +145% (8 values).", "For ZrO2 and its alloys alone, the sizes were off by these amounts: static permittivity −11 to +27% (6 values); optical permittivity +9% (1 value).", "Laboratories differ by up to about half on these permittivities. Stiffnesses, piezoelectric constants, strained films and uncompensated vacancies weren't checked against measurements.", "Against denser k-meshes, in one or two doped cells, the semilocal permittivities, stiffnesses and e33 moved by 0.2% at most, and the shears' e by under 2%, but the one k-point splits tetragonal HfO2's two equal principal values by up to 6%.", "In 16 polar cells VASP, along our DFT code's patterns of shifts, differed on average by 2.9% in the ions' part of ε33, 3.7% in e33 and 0.6% in C33.", "In 3 doped hafnias, the standard deviation between two or three quasi-random arrangements was 0 to 2% in the monoclinic phase's mean static permittivity, 1 to 5% in the polar one's, 18 to 39% in the tetragonal one's and 7 to 43% in e33.", "In 5 doped zirconias, the standard deviation between two or three quasi-random arrangements was 0 to 1% in the monoclinic phase's mean static permittivity, 1 to 10% in the polar one's, 2 to 7% in the tetragonal one's and 3 to 32% in e33."], "doubts": ["Some of these results are doubtful; see the notes after them."], "phases": {"polar orthorhombic (Pca2₁)": {"mean_static_permittivity": {"r²SCAN+rVV10": 21.9, "r²SCAN": 22.6, "PBEsol": 23.3, "LDA": 22.2, "HSE06": 21.8}, "static_permittivity_11_22_33": {"r²SCAN+rVV10": [19.4, 23.1, 23.1], "r²SCAN": [19.9, 24.0, 23.8], "PBEsol": [20.7, 25.0, 24.2], "LDA": [19.7, 23.8, 23.0], "HSE06": [19.1, 23.0, 23.2]}, "mean_optical_permittivity": {"r²SCAN+rVV10": 4.77, "r²SCAN": 4.74, "PBEsol": 5.18, "LDA": 5.2, "HSE06": 4.41}, "e33_C_per_m2": {"r²SCAN+rVV10": -1.36, "r²SCAN": -1.25, "PBEsol": -1.28, "LDA": -1.41, "HSE06": -1.22}, "e31_C_per_m2": {"r²SCAN+rVV10": -1.31, "r²SCAN": -1.59, "PBEsol": -1.25, "LDA": -0.92, "HSE06": -1.6}, "e32_C_per_m2": {"r²SCAN+rVV10": -1.44, "r²SCAN": -1.43, "PBEsol": -1.37, "LDA": -1.36, "HSE06": -1.36}, "e15_C_per_m2": {"r²SCAN+rVV10": -0.15, "r²SCAN": -0.22, "PBEsol": -0.15, "LDA": -0.06, "HSE06": -0.23}, "e24_C_per_m2": {"r²SCAN+rVV10": 0.61, "r²SCAN": 0.6, "PBEsol": 0.66, "LDA": 0.71, "HSE06": 0.53}, "d33_pm_per_V": {"r²SCAN+rVV10": -2.2, "r²SCAN": -1.7, "PBEsol": -2.1, "LDA": -2.7, "HSE06": -1.6}, "d31_pm_per_V": {"r²SCAN+rVV10": -1.8, "r²SCAN": -3.1, "PBEsol": -1.8, "LDA": -0.4, "HSE06": -3.4}, "d32_pm_per_V": {"r²SCAN+rVV10": -2.3, "r²SCAN": -2.0, "PBEsol": -2.2, "LDA": -2.4, "HSE06": -1.7}, "d15_pm_per_V": {"r²SCAN+rVV10": -1.8, "r²SCAN": -2.9, "PBEsol": -1.8, "LDA": -0.6, "HSE06": -3.1}, "d24_pm_per_V": {"r²SCAN+rVV10": 6.9, "r²SCAN": 6.9, "PBEsol": 8.1, "LDA": 8.2, "HSE06": 6.1}, "d33f_pm_per_V": {"r²SCAN+rVV10": -3.58, "r²SCAN": -3.27, "PBEsol": -3.47, "LDA": -3.67, "HSE06": -3.14}, "C11_C22_C33_GPa": {"r²SCAN+rVV10": [378, 390, 387], "r²SCAN": [355, 388, 387], "PBEsol": [361, 374, 372], "LDA": [397, 394, 388], "HSE06": [348, 396, 394]}, "C23_C13_C12_GPa": {"r²SCAN+rVV10": [130, 121, 150], "r²SCAN": [128, 112, 139], "PBEsol": [127, 120, 146], "LDA": [136, 137, 165], "HSE06": [129, 107, 136]}, "C44_C55_C66_GPa": {"r²SCAN+rVV10": [89, 85, 119], "r²SCAN": [87, 79, 114], "PBEsol": [82, 78, 112], "LDA": [87, 87, 120], "HSE06": [88, 76, 114]}, "Hill_bulk_and_shear_moduli_GPa": {"r²SCAN+rVV10": [217, 107], "r²SCAN": [209, 104], "PBEsol": [210, 100], "LDA": [228, 106], "HSE06": [208, 104]}, "gap_eV": {"r²SCAN+rVV10": 2.02, "r²SCAN": 1.99, "PBEsol": 1.77, "LDA": 1.81, "HSE06": 3.75}, "lattice_constants_A": {"r²SCAN+rVV10": [5.257, 5.051, 5.09], "r²SCAN": [5.273, 5.064, 5.105], "PBEsol": [5.252, 5.05, 5.087], "LDA": [5.204, 5.01, 5.043], "HSE06": [5.27, 5.068, 5.107]}, "what_explains_them_in_r²SCAN+rVV10": {"volume_per_cation_site_A3": 33.79, "density_g_per_cm3": 10.195, "by_element": {"Gd": {"coordination": 6.8, "bond_A": 2.308, "bader_charge_e": 2.21, "mean_born_charge_e": 4.05, "shift_against_O_pm_per_MV_per_cm": 0.96, "shift_against_O_pm_per_percent_of_strain": -1.59}, "Hf": {"coordination": 6.7, "bond_A": 2.13, "bader_charge_e": 2.73, "mean_born_charge_e": 5.19, "shift_against_O_pm_per_MV_per_cm": 0.76, "shift_against_O_pm_per_percent_of_strain": -0.94}, "Ce": {"coordination": 6.5, "bond_A": 2.27, "bader_charge_e": 2.37, "mean_born_charge_e": 5.24, "shift_against_O_pm_per_MV_per_cm": 0.87, "shift_against_O_pm_per_percent_of_strain": -2.07}, "O": {"coordination": 3.4, "bond_A": 2.138, "bader_charge_e": -1.36, "mean_born_charge_e": -2.6}}, "largest_shear_stress_that_the_held_shape_leaves_GPa": 1.0, "anions'_mean_polar_shift_A": 0.264, "vacancies'_and_guest_anions'_sites": [{"what": "anion vacancy", "bonded_sites": ["Ce", "Hf", "Hf"], "nearest_dopant_A": 2.0}], "effective_polar_frequency_per_cm": 298, "ions'_part_of_the_permittivity_33": {"linear": 18.3, "between fields of ±1 MV/cm": 18.4}, "with_the_ions_clamped": {"e33_C_per_m2": 0.56, "C33_GPa": 436}, "ions'_part_of_e33_C_per_m2": {"linear": -1.92, "between strains of ±0.5%": -1.92}}}, "tetragonal (P4₂/nmc)": {"mean_static_permittivity": {"r²SCAN+rVV10": 41.9, "r²SCAN": 37.9, "PBEsol": 37.6, "LDA": 38.1, "HSE06": 37.8}, "static_permittivity's_principal_values": {"r²SCAN+rVV10": [21.2, 42.7, 61.8], "r²SCAN": [20.2, 38.4, 55.0], "PBEsol": [23.4, 39.0, 50.2], "LDA": [23.0, 38.4, 52.9], "HSE06": [20.1, 38.8, 54.3]}, "mean_optical_permittivity": {"r²SCAN+rVV10": 4.79, "r²SCAN": 4.74, "PBEsol": 5.21, "LDA": 5.25, "HSE06": 4.43}, "gap_eV": {"r²SCAN+rVV10": 2.42, "r²SCAN": 2.34, "PBEsol": 2.15, "LDA": 2.2, "HSE06": 4.04}, "lattice_constants_A": {"r²SCAN+rVV10": [5.168, 5.094, 5.102], "r²SCAN": [5.204, 5.115, 5.115], "PBEsol": [5.158, 5.088, 5.105], "LDA": [5.096, 5.045, 5.059], "HSE06": [5.195, 5.113, 5.114]}, "share_of_Hf_and_Zr_with_eight_bonds_of_those_that_vacancies_allow": {"r²SCAN+rVV10": 0.67, "r²SCAN": 0.43, "PBEsol": 0.63, "LDA": 0.83, "HSE06": 0.47}, "no_value": {"r²SCAN+rVV10": "It's unstable against some strain, so nothing that rests on its stiffness is given."}, "what_explains_them_in_r²SCAN+rVV10": {"volume_per_cation_site_A3": 33.58, "density_g_per_cm3": 10.258, "by_element": {"Gd": {"coordination": 7.8, "bond_A": 2.351, "bader_charge_e": 2.22, "mean_born_charge_e": 4.03, "shift_against_O_pm_per_MV_per_cm": 0.16}, "Hf": {"coordination": 6.6, "bond_A": 2.133, "bader_charge_e": 2.73, "mean_born_charge_e": 5.24, "shift_against_O_pm_per_MV_per_cm": 2.21}, "Ce": {"coordination": 7.8, "bond_A": 2.321, "bader_charge_e": 2.42, "mean_born_charge_e": 5.26, "shift_against_O_pm_per_MV_per_cm": 1.89}, "O": {"coordination": 3.4, "bond_A": 2.148, "bader_charge_e": -1.37, "mean_born_charge_e": -2.62}}, "largest_shear_stress_that_the_held_shape_leaves_GPa": 1.3, "anions'_mean_tetragonal_shift_along_a_b_c_A": [0.23, 0.02, 0.08], "vacancies'_and_guest_anions'_sites": [{"what": "anion vacancy", "bonded_sites": ["Hf", "Hf", "Hf", "Hf"], "nearest_dopant_A": 4.3}], "effective_polar_frequency_per_cm": 202, "ions'_part_of_the_permittivity_33": {"linear": 40.4, "between fields of ±1 MV/cm": 49.0}}}, "monoclinic (P2₁/c)": {"mean_static_permittivity": {"r²SCAN+rVV10": 18.1, "r²SCAN": 18.5, "PBEsol": 19.0, "LDA": 18.2, "HSE06": 17.8}, "static_permittivity's_principal_values": {"r²SCAN+rVV10": [15.3, 18.8, 20.1], "r²SCAN": [15.7, 19.3, 20.6], "PBEsol": [16.1, 19.7, 21.3], "LDA": [15.3, 18.9, 20.3], "HSE06": [15.4, 18.4, 19.7]}, "mean_optical_permittivity": {"r²SCAN+rVV10": 4.63, "r²SCAN": 4.59, "PBEsol": 5.01, "LDA": 5.04, "HSE06": 4.27}, "Hill_bulk_and_shear_moduli_GPa": {"r²SCAN+rVV10": [180, 96]}, "gap_eV": {"r²SCAN+rVV10": 2.08, "r²SCAN": 2.03, "PBEsol": 1.8, "LDA": 1.85, "HSE06": 3.74}, "lattice_constants_A": {"r²SCAN+rVV10": [5.278, 5.123, 5.212], "r²SCAN": [5.314, 5.147, 5.212], "PBEsol": [5.29, 5.13, 5.203], "LDA": [5.231, 5.081, 5.168], "HSE06": [5.323, 5.161, 5.204]}, "what_explains_them_in_r²SCAN+rVV10": {"angles_deg": [90.0, 90.0, 98.7], "volume_per_cation_site_A3": 34.83, "density_g_per_cm3": 9.892, "by_element": {"Gd": {"coordination": 6.7, "bond_A": 2.291, "bader_charge_e": 2.2, "mean_born_charge_e": 3.98, "shift_against_O_pm_per_MV_per_cm": 0.52}, "Hf": {"coordination": 6.6, "bond_A": 2.126, "bader_charge_e": 2.72, "mean_born_charge_e": 5.13, "shift_against_O_pm_per_MV_per_cm": 0.53}, "Ce": {"coordination": 6.0, "bond_A": 2.248, "bader_charge_e": 2.38, "mean_born_charge_e": 5.38, "shift_against_O_pm_per_MV_per_cm": 0.69}, "O": {"coordination": 3.4, "bond_A": 2.136, "bader_charge_e": -1.36, "mean_born_charge_e": -2.57}}, "largest_shear_stress_that_the_held_shape_leaves_GPa": 0.6, "vacancies'_and_guest_anions'_sites": [{"what": "anion vacancy", "bonded_sites": ["Ce", "Hf", "Hf"], "nearest_dopant_A": 2.1}], "effective_polar_frequency_per_cm": 332, "ions'_part_of_the_permittivity_33": {"linear": 14.1, "between fields of ±1 MV/cm": 14.1}}}}, "changes": {"from": "HfO2, stress-free", "the polar phase's mean static permittivity": {"r²SCAN+rVV10": 1.0, "r²SCAN": 1.0, "PBEsol": 1.0, "LDA": 1.1, "HSE06": 1.0, "methods_agree_on_the_sign": "yes"}, "the polar phase's e33, in C/m²": {"r²SCAN+rVV10": 0.04, "r²SCAN": 0.02, "PBEsol": 0.06, "LDA": 0.06, "HSE06": 0.08, "methods_agree_on_the_sign": "yes"}, "the polar phase's d33 with its plane clamped, in pm/V": {"r²SCAN+rVV10": -0.16, "r²SCAN": -0.17, "PBEsol": -0.05, "LDA": -0.03, "HSE06": -0.03, "methods_agree_on_the_sign": "too close to tell"}, "the tetragonal phase's mean static permittivity": {"r²SCAN+rVV10": -37.7, "r²SCAN": -84.2, "PBEsol": -47.8, "LDA": -18.1, "HSE06": -43.5, "methods_agree_on_the_sign": "yes"}, "the monoclinic phase's mean static permittivity": {"r²SCAN+rVV10": 0.8, "r²SCAN": 0.9, "PBEsol": 0.8, "LDA": 0.7, "HSE06": 0.8, "methods_agree_on_the_sign": "yes"}}, "r²SCAN+rVV10_structure_of_the_polar_phase": {"cell_A": [[10.514, 0.0, 0.0], [0.0, 10.102, 0.0], [0.0, 0.0, 10.18]], "fractional_positions": {"Gd": "0.9881 0.9952 0.9982; 0.4956 0.4988 0.4996", "Hf": "0.9854 0.9910 0.5011; 0.0194 0.7562 0.7481; 0.0187 0.7559 0.2504; 0.9837 0.4879 0.0022; 0.9892 0.4899 0.4948; 0.0164 0.2582 0.7488; 0.0182 0.2586 0.2516; 0.7648 0.9877 0.7470; 0.7680 0.9917 0.2546; 0.7391 0.7678 0.0178; 0.7358 0.7628 0.5016; 0.7655 0.4874 0.2509; 0.7313 0.2560 0.0012; 0.7368 0.2506 0.4941; 0.4813 0.9920 0.9989; 0.4827 0.9944 0.4967; 0.4966 0.7668 0.7468; 0.5140 0.7597 0.2473; 0.4828 0.4900 0.0054; 0.5134 0.2538 0.7499; 0.5150 0.2567 0.2499; 0.2604 0.9934 0.7494; 0.2656 0.9905 0.2491; 0.2325 0.7540 0.9986; 0.2317 0.7586 0.4987; 0.2692 0.4885 0.7511; 0.2673 0.4895 0.2509; 0.2327 0.2618 0.0035; 0.2370 0.2591 0.5003", "Ce": "0.7618 0.4958 0.7414", "O": "0.8546 0.8430 0.8704; 0.8829 0.8510 0.6253; 0.8687 0.8535 0.3782; 0.8765 0.8478 0.1343; 0.9321 0.5915 0.8221; 0.8279 0.5908 0.5526; 0.9335 0.5861 0.3107; 0.8107 0.5868 0.0600; 0.8706 0.3448 0.8775; 0.8891 0.3541 0.6202; 0.8692 0.3535 0.3744; 0.8821 0.3572 0.1272; 0.9285 0.0873 0.7988; 0.8128 0.0812 0.5638; 0.9336 0.0901 0.3223; 0.8081 0.0942 0.0807; 0.6129 0.8639 0.8769; 0.6261 0.8967 0.6249; 0.6161 0.8882 0.3776; 0.6316 0.8998 0.1285; 0.6098 0.6486 0.6312; 0.6743 0.6507 0.3360; 0.5727 0.6585 0.0717; 0.6108 0.3886 0.8772; 0.6403 0.3729 0.6257; 0.6264 0.3837 0.3679; 0.6319 0.3927 0.1244; 0.6772 0.1471 0.8280; 0.5650 0.1564 0.5698; 0.6780 0.1514 0.3232; 0.5606 0.1600 0.0700; 0.3591 0.8585 0.8740; 0.3804 0.8605 0.6209; 0.3650 0.8534 0.3725; 0.3865 0.8546 0.1212; 0.4431 0.5934 0.8299; 0.3244 0.6070 0.5876; 0.4281 0.5944 0.3073; 0.3158 0.5878 0.0687; 0.3664 0.3561 0.8773; 0.3803 0.3504 0.6301; 0.3667 0.3520 0.3725; 0.3811 0.3533 0.1263; 0.4318 0.0849 0.8182; 0.3152 0.0898 0.5697; 0.4331 0.0872 0.3181; 0.3152 0.0876 0.0680; 0.1201 0.8846 0.8664; 0.1322 0.8939 0.6221; 0.1155 0.8943 0.3746; 0.1408 0.8839 0.1293; 0.1828 0.6527 0.8220; 0.0695 0.6578 0.5709; 0.1801 0.6546 0.3263; 0.0630 0.6600 0.0684; 0.1167 0.3934 0.8758; 0.1368 0.3960 0.6252; 0.1200 0.3921 0.3747; 0.1326 0.4023 0.1261; 0.1785 0.1560 0.8269; 0.0679 0.1602 0.5690; 0.1841 0.1573 0.3214; 0.0714 0.1734 0.0784"}}, "notes_on_the_results": {"doubts": ["In r²SCAN+rVV10, r²SCAN, PBEsol and HSE06 the tetragonal cell has distorted with the cell's own period, and only 43 to 67% of the Hf and Zr that could have eight bonds keep them. That can halve its permittivity. The other methods are in a less distorted form.", "In r²SCAN+rVV10 the tetragonal cell would deform if it were wholly free, so its permittivity is only that of a held cell. The other methods weren't tested for that.", "The tetragonal phase's ions don't respond linearly to fields of ±1 MV/cm in r²SCAN+rVV10, so its linear values may hold only for much smaller ones."]}, "run_times": ["one phase's search with PET-MAD, and its r²SCAN+rVV10 relaxations in our DFT code, 6 runs (95 atoms): 922 to 2,252 s each on 8 vCPUs (AMD EPYC, Intel Xeon).", "r²SCAN+rVV10 relaxations and responses to fields and strains, for 3 phases, in our DFT code (95 atoms): 5,550 s on 16 vCPUs (AMD EPYC).", "the phases relaxed again in r²SCAN, in our DFT code, with steps from PET-MAD (95 atoms): 439 s on 8 vCPUs (AMD EPYC).", "r²SCAN relaxations and responses to fields and strains, for 3 phases, in our DFT code (95 atoms): 2,825 s on 16 vCPUs (AMD EPYC).", "the phases relaxed again in PBEsol, in our DFT code, with steps from PET-MAD (95 atoms): 301 s on 8 vCPUs (AMD EPYC).", "PBEsol relaxations and responses to fields and strains, for 3 phases, in our DFT code (95 atoms): 2,672 s on 16 vCPUs (AMD EPYC).", "the phases relaxed again in LDA, in our DFT code, with steps from PET-MAD (95 atoms): 364 s on 8 vCPUs (AMD EPYC).", "LDA relaxations and responses to fields and strains, for 3 phases, in our DFT code (95 atoms): 2,189 s on 16 vCPUs (AMD EPYC).", "HSE06 relaxations and responses to fields and strains, for 3 phases, in our DFT code (95 atoms): 549 s on one H200."]}